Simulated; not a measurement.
{"material": "AuIn₂ on AlGaN₂(10-10)", "family": "contacts to nitride semiconductors", "design": {"semiconductor": "AlGaN2", "face": "(10-10)", "contact": "AuIn2"}, "name": "AuIn₂ on AlGaN₂(10-10)", "semiconductor": "AlGaN2", "semiconductor_face": "(10-10)", "contact": "AuIn2", "contact_structure": "relaxed from COD 9009001", "contact_space_group": "Fm-3m", "spin": "none, so any magnetic order is left out", "terminating_element": null, "segregated_element": null, "method": "Periodic cells of alternating semiconductor and contact, each with two interfaces and its own orientation of the contact, which takes the strain. The learned potential PET-MAD chose each cell's endings and arrangement. Our DFT code then relaxed all but the semiconductor's middle in r²SCAN (PAW, 480 eV). A barrier joins r²SCAN's Fermi level to the bulk's HSE06 band edges through the electrostatic potential in that middle, with spin–orbit coupling in the valence edge. It is the named face's, and the interface energy is the mean of that face's and the opposite one's. The interface energy is against the bulk semiconductor and the strained contact, whose strain energy is the learned potential's, at the chemical potentials given, which are in the middle of any range that is left free, and against the pure element for any added atoms. That with no reservoir has each cell at the potentials that favour it least, of those that the two crystals allow with the difference between the two mixed elements held as given. A relaxation has settled once its forces are under 0.12 eV/Å and the next step promises under 0.03 eV, or once they are under 0.35 eV/Å and two steps have gained under 0.03 eV.", "check_against_measurements": {"summary": "This method failed its comparison with measurements on such contacts. Against published electron barriers of 13 contacts on GaN and AlN, it was 1.16 eV off (root mean square), though studies of n-type and p-type layers differ by more than that among themselves. Within one study, the difference between two contacts was 1.00 eV off, which is worse than the 0.42 eV of predicting none. AlGaN₂, BN, most compounds and interface energies are unchecked. That comparison came before the search was made to favour stoichiometric faces, and a rerun of most of its cases was still worse than predicting none. The calculated gaps of GaN and AlN are 3.15 and 5.61 eV, against a measured 3.43 (Liu et al., MRS Proceedings) and 6.02 (Physical Review B 82, 075208, 2010). So these values are this method's, and aren't known to be a real contact's.", "properties": {}}, "notes": ["with one cell, the barrier is that of the arrangement found, and another search could give a different one", "this face is nonpolar, but the ordered crystal's two sides differ, so the barrier is one side's, and is rough, as the potential's slope in the semiconductor's middle is followed in a straight line to the face", "every interface is clean and at 0 K; the search lets the outer 3 to 4 Å of each crystal mix, which for a reactive metal can take up most or all of the contact, as that may be only 11 Å thick", "the search is short and can miss the lowest arrangement, and the barriers have no image lowering or band bending", "the k-mesh is shifted to leave out the zone's centre, so states at a band's very edge aren't sampled; a negative barrier means that the Fermi level lies in the band, and its size is rough", "VASP supplied the band edges' small steps from the k-mesh to the true extrema, and the spin–orbit shift", "the two mixed elements' chemical potentials differ as the energies of formation of AlN and GaN do, or as nearly as the contact allows", "in choosing the cells, any more or less N than a stoichiometric face has was priced at whichever end of the semiconductor's range of chemical potentials favours it least", "AlGaN₂ is an ordered crystal, which stands for the alloy with equal parts"], "electron_barrier_eV": 2.19, "hole_barrier_eV": 2.0, "hse06_band_gap_eV": 4.18, "interface_energy_J_per_m2": 1.7, "interface_energy_with_no_reservoir_J_per_m2": 1.7, "values_are": "means over the cells", "cells_without_a_result": 0, "barrier_standard_error_eV": 0.27, "barrier_standard_error_is": "from the 0.27 eV by which such a contact's cells usually scatter", "chemical_potentials_against_the_elements_eV": {"Al": -2.6, "Ga": -0.65, "N": -0.65, "Au": -0.47, "In": -0.23}, "cells": [{"contact_face": "(100)", "contact_strains_percent": [3.4, -4.3], "area_angstrom2": 64.1, "formula": "Al36Au14Ga36In28N72", "electron_barrier_eV": 2.19, "hole_barrier_eV": 2.0, "interface_energy_J_per_m2": 1.7, "rough_electron_barrier_at_the_opposite_face_eV": 1.65, "k_mesh": [4, 4, 1], "largest_force_eV_per_angstrom": 0.104, "relaxation_settled": true, "thickest_mixed_layer_angstrom": 0.0, "contact_atoms": 42, "contact_atoms_over_3.6_angstrom_from_the_semiconductors": 27, "structure_from_the_learned_potential": {"lattice_angstrom": [[-6.291, 0.0, 0.0], [-3.145, -10.195, 0.0], [1.29, -4.362, 40.015]], "species": ["Au", "Au", "Au", "In", "In", "In", "Au", "In", "In", "In", "N", "N", "N", "N", "Al", "Al", "Al", "Al", "Ga", "Ga", "N", "Ga", "Ga", "N", "N", "N", "N", "N", "N", "N", "Al", "Al", "Al", "Al", "N", "N", "N", "N", "Ga", "Ga", "Ga", "Ga", "Al", "N", "Al", "N", "Al", "N", "Al", "N", "Ga", "N", "Ga", "N", "Ga", "N", "Ga", "N", "Al", "N", "Al", "N", "Al", "N", "Al", "N", "Ga", "N", "Ga", "N", "Ga", "N", "Ga", "N", "Al", "N", "Al", "N", "Al", "N", "Al", "N", "Ga", "N", "Ga", "N", "Ga", "N", "Ga", "N", "Al", "N", "Al", "N", "Al", "N", "Al", "N", "Ga", "N", "Ga", "N", "Ga", "N", "Ga", "N", "Al", "N", "Al", "N", "Al", "N", "Al", "N", "Ga", "N", "Ga", "N", "Ga", "N", "Ga", "N", "Al", "Al", "Al", "Al", "N", "N", "N", "N", "N", "N", "N", "N", "Ga", "Ga", "Ga", "Ga", "Al", "Al", "Al", "Al", "N", "N", "N", "N", "N", "N", "N", "N", "Ga", "Ga", "Ga", "Ga", "In", "In", "In", "In", "Au", "Au", "Au", "Au", "In", "In", "In", "In", "In", "In", "Au", "Au", "Au", "In", "In", "In", "In", "In", "In", "Au", "Au", "Au", "In", "In", "In", "In", "In", "In"], "cartesian_positions_angstrom": [[-7.6, -8.064, -15.568], [-1.344, -1.441, -15.436], [-4.375, -4.816, -15.103], [-8.842, -10.037, -14.002], [-5.707, -9.558, -13.93], [-6.18, -6.612, -13.675], [-1.905, -4.7, -13.55], [-3.268, -7.177, -13.633], [-3.303, -2.335, -13.55], [-6.193, -2.814, -13.464], [-3.151, -6.98, -11.396], [-6.286, -6.94, -11.39], [-6.305, -1.941, -11.362], [-3.153, -1.891, -11.357], [-3.107, -5.132, -11.233], [-6.271, -0.076, -11.26], [-3.127, -0.038, -11.248], [-6.352, -5.111, -11.166], [-7.858, -7.655, -10.518], [-4.723, -7.651, -10.508], [-4.715, -4.505, -10.48], [-4.718, -2.542, -10.455], [-1.589, -2.532, -10.445], [-7.85, -9.611, -10.436], [-4.692, -9.613, -10.434], [-1.597, -4.487, -10.343], [-4.718, -6.989, -8.674], [-7.865, -6.997, -8.672], [-4.72, -1.888, -8.641], [-1.577, -1.879, -8.631], [-4.716, -5.103, -8.596], [-4.712, 0.006, -8.591], [-1.565, 0.008, -8.588], [-7.872, -5.112, -8.547], [-6.286, -4.518, -7.716], [-6.286, -9.61, -7.719], [-3.14, -9.612, -7.716], [-3.157, -4.517, -7.708], [-3.146, -7.649, -7.734], [-6.29, -7.646, -7.734], [-6.293, -2.547, -7.716], [-3.148, -2.546, -7.712], [-3.149, -5.094, -5.882], [-3.146, -6.986, -5.921], [-6.287, -5.093, -5.885], [-6.291, -6.986, -5.921], [-3.144, -10.187, -5.888], [-6.291, -1.886, -5.91], [-6.29, -10.185, -5.889], [-3.147, -1.884, -5.908], [-4.718, -7.645, -4.994], [-4.718, -9.611, -4.994], [-7.864, -7.645, -4.994], [-7.864, -9.611, -4.994], [-1.573, -2.548, -4.994], [-1.573, -4.514, -4.994], [-4.718, -2.548, -4.994], [-4.718, -4.514, -4.994], [-1.573, -5.086, -3.178], [-7.864, -6.978, -3.178], [-4.718, -5.086, -3.178], [-4.718, -6.978, -3.178], [-7.864, -10.184, -3.178], [-4.718, -1.881, -3.178], [-4.718, -10.184, -3.178], [-1.573, -1.881, -3.178], [-3.145, -7.645, -2.27], [-3.145, -9.611, -2.27], [-6.291, -7.645, -2.27], [-6.291, -9.611, -2.27], [-6.291, -2.548, -2.27], [-6.291, -4.514, -2.27], [-3.145, -2.548, -2.27], [-3.145, -4.514, -2.27], [-6.291, -5.086, -0.454], [-6.291, -6.978, -0.454], [-3.145, -5.086, -0.454], [-3.145, -6.978, -0.454], [-6.291, -10.184, -0.454], [-3.145, -1.881, -0.454], [-3.145, -10.184, -0.454], [-6.291, -1.881, -0.454], [-7.864, -7.645, 0.454], [-7.864, -9.611, 0.454], [-4.718, -7.645, 0.454], [-4.718, -9.611, 0.454], [-4.718, -2.548, 0.454], [-4.718, -4.514, 0.454], [-1.573, -2.548, 0.454], [-1.573, -4.514, 0.454], [-4.718, -5.086, 2.27], [-4.718, -6.978, 2.27], [-1.573, -5.086, 2.27], [-7.864, -6.978, 2.27], [-4.718, -10.184, 2.27], [-1.573, -1.881, 2.27], [-7.864, -10.184, 2.27], [-4.718, -1.881, 2.27], [-6.291, -7.645, 3.178], [-6.291, -9.611, 3.178], [-3.145, -7.645, 3.178], [-3.145, -9.611, 3.178], [-3.145, -2.548, 3.178], [-3.145, -4.514, 3.178], [-6.291, -2.548, 3.178], [-6.291, -4.514, 3.178], [-3.145, -5.086, 4.994], [-3.145, -6.978, 4.994], [-6.291, -5.086, 4.994], [-6.291, -6.978, 4.994], [-3.145, -10.184, 4.994], [-6.291, -1.881, 4.994], [-6.291, -10.184, 4.994], [-3.145, -1.881, 4.994], [-4.718, -7.644, 5.894], [-4.719, -9.608, 5.9], [-7.863, -7.644, 5.894], [-7.864, -9.608, 5.9], [-1.573, -2.544, 5.906], [-1.573, -4.508, 5.898], [-4.718, -2.544, 5.906], [-4.718, -4.508, 5.898], [-4.717, 0.011, 7.704], [-1.573, 0.011, 7.704], [-7.863, -5.075, 7.702], [-4.717, -5.075, 7.702], [-4.717, -6.974, 7.721], [-7.863, -6.974, 7.721], [-4.717, -1.882, 7.742], [-1.573, -1.882, 7.742], [-3.146, -9.611, 8.604], [-6.291, -9.612, 8.607], [-6.291, -4.503, 8.603], [-3.145, -4.503, 8.605], [-6.29, -7.652, 8.601], [-3.144, -7.652, 8.601], [-6.29, -2.542, 8.648], [-3.144, -2.543, 8.651], [-3.144, -5.065, 10.406], [-6.289, -5.063, 10.404], [-6.291, 0.008, 10.412], [-3.146, 0.008, 10.416], [-6.288, -6.954, 10.443], [-3.143, -6.956, 10.444], [-6.29, -1.876, 10.504], [-3.144, -1.875, 10.511], [-4.718, -9.568, 11.233], [-7.866, -9.568, 11.233], [-4.718, -4.493, 11.253], [-1.573, -4.493, 11.252], [-7.861, -7.652, 11.304], [-4.716, -7.652, 11.305], [-4.717, -2.552, 11.427], [-1.569, -2.551, 11.428], [-4.732, -5.024, 13.394], [-7.847, -5.026, 13.392], [-4.705, -9.8, 13.435], [-7.884, -9.795, 13.436], [-6.293, -7.414, 13.745], [-3.15, -7.346, 13.766], [-4.764, -2.282, 14.01], [-1.508, -2.286, 14.014], [-7.874, -7.448, 16.222], [-4.713, -3.929, 16.329], [-1.606, -0.694, 16.4], [-1.615, -3.946, 16.328], [-4.695, -0.688, 16.399], [-4.741, -7.471, 16.221], [-3.15, -9.131, 17.934], [-6.295, -5.692, 17.86], [-3.152, -2.357, 18.172], [-4.729, -7.399, 19.577], [-1.554, -4.083, 19.693], [-4.74, -0.595, 19.691], [-4.751, -4.083, 19.691], [-1.558, -0.6, 19.694], [-7.864, -7.402, 19.579], [-6.286, -9.048, 21.27], [-3.158, -5.816, 21.328], [-6.3, -2.314, 21.345], [-7.909, -7.508, 23.028], [-4.739, -4.069, 22.919], [-1.539, -0.511, 22.96], [-1.592, -4.062, 22.932], [-4.742, -0.533, 22.942], [-4.698, -7.51, 23.067]]}, "structure_relaxed_in_r2scan": {"lattice_angstrom": [[-6.291, 0.0, 0.0], [-3.145, -10.195, 0.0], [1.363, -4.512, 39.847]], "species": ["Au", "Au", "Au", "In", "In", "In", "Au", "In", "In", "In", "N", "N", "N", "N", "Al", "Al", "Al", "Al", "Ga", "Ga", "N", "Ga", "Ga", "N", "N", "N", "N", "N", "N", "N", "Al", "Al", "Al", "Al", "N", "N", "N", "N", "Ga", "Ga", "Ga", "Ga", "Al", "N", "Al", "N", "Al", "N", "Al", "N", "Ga", "N", "Ga", "N", "Ga", "N", "Ga", "N", "Al", "N", "Al", "N", "Al", "N", "Al", "N", "Ga", "N", "Ga", "N", "Ga", "N", "Ga", "N", "Al", "N", "Al", "N", "Al", "N", "Al", "N", "Ga", "N", "Ga", "N", "Ga", "N", "Ga", "N", "Al", "N", "Al", "N", "Al", "N", "Al", "N", "Ga", "N", "Ga", "N", "Ga", "N", "Ga", "N", "Al", "N", "Al", "N", "Al", "N", "Al", "N", "Ga", "N", "Ga", "N", "Ga", "N", "Ga", "N", "Al", "Al", "Al", "Al", "N", "N", "N", "N", "N", "N", "N", "N", "Ga", "Ga", "Ga", "Ga", "Al", "Al", "Al", "Al", "N", "N", "N", "N", "N", "N", "N", "N", "Ga", "Ga", "Ga", "Ga", "In", "In", "In", "In", "Au", "Au", "Au", "Au", "In", "In", "In", "In", "In", "In", "Au", "Au", "Au", "In", "In", "In", "In", "In", "In", "Au", "Au", "Au", "In", "In", "In", "In", "In", "In"], "cartesian_positions_angstrom": [[-7.697, -7.993, -15.484], [-1.405, -1.354, -15.402], [-4.459, -4.674, -15.002], [-8.906, -10.014, -13.982], [-5.794, -9.51, -13.918], [-6.18, -6.608, -13.659], [-1.922, -4.692, -13.507], [-3.332, -7.14, -13.631], [-3.334, -2.278, -13.603], [-6.219, -2.791, -13.519], [-3.153, -6.968, -11.366], [-6.287, -6.92, -11.36], [-6.297, -1.939, -11.365], [-3.148, -1.886, -11.367], [-3.108, -5.124, -11.241], [-6.259, -0.061, -11.304], [-3.118, -0.02, -11.3], [-6.36, -5.087, -11.188], [-7.86, -7.648, -10.526], [-4.722, -7.646, -10.51], [-4.718, -4.499, -10.465], [-4.711, -2.534, -10.473], [-1.587, -2.531, -10.466], [-7.84, -9.608, -10.43], [-4.684, -9.612, -10.431], [-1.6, -4.481, -10.326], [-4.717, -6.99, -8.653], [-7.863, -6.997, -8.653], [-4.716, -1.887, -8.634], [-1.574, -1.879, -8.627], [-4.717, -5.099, -8.613], [-4.707, 0.01, -8.612], [-1.561, 0.01, -8.61], [-7.872, -5.108, -8.556], [-6.283, -4.516, -7.705], [-6.281, -9.61, -7.712], [-3.136, -9.612, -7.71], [-3.159, -4.514, -7.697], [-3.144, -7.651, -7.738], [-6.289, -7.648, -7.738], [-6.291, -2.547, -7.727], [-3.144, -2.546, -7.723], [-3.15, -5.094, -5.89], [-3.145, -6.988, -5.911], [-6.287, -5.092, -5.893], [-6.291, -6.987, -5.91], [-3.144, -10.187, -5.898], [-6.29, -1.888, -5.905], [-6.289, -10.186, -5.899], [-3.146, -1.887, -5.903], [-4.718, -7.645, -4.994], [-4.718, -9.611, -4.994], [-7.864, -7.645, -4.994], [-7.864, -9.611, -4.994], [-1.573, -2.548, -4.994], [-1.573, -4.514, -4.994], [-4.718, -2.548, -4.994], [-4.718, -4.514, -4.994], [-1.573, -5.086, -3.178], [-7.864, -6.978, -3.178], [-4.718, -5.086, -3.178], [-4.718, -6.978, -3.178], [-7.864, -10.184, -3.178], [-4.718, -1.881, -3.178], [-4.718, -10.184, -3.178], [-1.573, -1.881, -3.178], [-3.145, -7.645, -2.27], [-3.145, -9.611, -2.27], [-6.291, -7.645, -2.27], [-6.291, -9.611, -2.27], [-6.291, -2.548, -2.27], [-6.291, -4.514, -2.27], [-3.145, -2.548, -2.27], [-3.145, -4.514, -2.27], [-6.291, -5.086, -0.454], [-6.291, -6.978, -0.454], [-3.145, -5.086, -0.454], [-3.145, -6.978, -0.454], [-6.291, -10.184, -0.454], [-3.145, -1.881, -0.454], [-3.145, -10.184, -0.454], [-6.291, -1.881, -0.454], [-7.864, -7.645, 0.454], [-7.864, -9.611, 0.454], [-4.718, -7.645, 0.454], [-4.718, -9.611, 0.454], [-4.718, -2.548, 0.454], [-4.718, -4.514, 0.454], [-1.573, -2.548, 0.454], [-1.573, -4.514, 0.454], [-4.718, -5.086, 2.27], [-4.718, -6.978, 2.27], [-1.573, -5.086, 2.27], [-7.864, -6.978, 2.27], [-4.718, -10.184, 2.27], [-1.573, -1.881, 2.27], [-7.864, -10.184, 2.27], [-4.718, -1.881, 2.27], [-6.291, -7.645, 3.178], [-6.291, -9.611, 3.178], [-3.145, -7.645, 3.178], [-3.145, -9.611, 3.178], [-3.145, -2.548, 3.178], [-3.145, -4.514, 3.178], [-6.291, -2.548, 3.178], [-6.291, -4.514, 3.178], [-3.145, -5.086, 4.994], [-3.145, -6.978, 4.994], [-6.291, -5.086, 4.994], [-6.291, -6.978, 4.994], [-3.145, -10.184, 4.994], [-6.291, -1.881, 4.994], [-6.291, -10.184, 4.994], [-3.145, -1.881, 4.994], [-4.718, -7.645, 5.902], [-4.718, -9.607, 5.892], [-7.864, -7.645, 5.902], [-7.863, -9.606, 5.892], [-1.573, -2.545, 5.915], [-1.573, -4.506, 5.891], [-4.718, -2.545, 5.916], [-4.718, -4.506, 5.891], [-4.717, 0.013, 7.71], [-1.572, 0.013, 7.71], [-7.865, -5.075, 7.709], [-4.719, -5.075, 7.709], [-4.72, -6.974, 7.715], [-7.868, -6.974, 7.715], [-4.715, -1.881, 7.739], [-1.572, -1.881, 7.739], [-3.144, -9.605, 8.594], [-6.29, -9.606, 8.597], [-6.292, -4.496, 8.594], [-3.147, -4.498, 8.597], [-6.294, -7.648, 8.614], [-3.15, -7.648, 8.62], [-6.289, -2.541, 8.662], [-3.143, -2.542, 8.667], [-3.149, -5.061, 10.418], [-6.294, -5.057, 10.412], [-6.287, 0.014, 10.42], [-3.142, 0.016, 10.426], [-6.3, -6.946, 10.428], [-3.159, -6.951, 10.441], [-6.285, -1.873, 10.5], [-3.138, -1.871, 10.51], [-4.711, -9.567, 11.224], [-7.862, -9.559, 11.223], [-4.721, -4.482, 11.249], [-1.576, -4.483, 11.247], [-7.87, -7.642, 11.324], [-4.737, -7.646, 11.335], [-4.713, -2.546, 11.435], [-1.564, -2.546, 11.446], [-4.724, -5.025, 13.415], [-7.825, -5.043, 13.41], [-4.67, -9.772, 13.451], [-7.847, -9.768, 13.452], [-6.238, -7.415, 13.694], [-3.111, -7.347, 13.768], [-4.722, -2.269, 13.998], [-1.469, -2.273, 14.012], [-7.845, -7.468, 16.228], [-4.747, -3.948, 16.332], [-1.621, -0.635, 16.388], [-1.628, -4.0, 16.307], [-4.679, -0.599, 16.396], [-4.722, -7.431, 16.234], [-3.176, -9.134, 17.946], [-6.302, -5.671, 17.891], [-3.18, -2.368, 18.056], [-4.748, -7.417, 19.535], [-1.585, -4.061, 19.654], [-4.766, -0.617, 19.63], [-4.765, -4.058, 19.631], [-1.582, -0.629, 19.6], [-7.866, -7.422, 19.505], [-6.305, -9.125, 21.188], [-3.162, -5.805, 21.237], [-6.324, -2.3, 21.324], [-7.909, -7.54, 22.908], [-4.761, -4.103, 22.847], [-1.57, -0.539, 22.926], [-1.591, -4.09, 22.856], [-4.748, -0.55, 22.918], [-4.699, -7.546, 22.922]]}}], "run_times": ["structure search with the learned potential PET-MAD (186 atoms): 536 s on 16 vCPUs (Intel Xeon).", "r²SCAN relaxation in our DFT code (186 atoms): 544 s on 16 vCPUs (Intel Xeon).", "r²SCAN single point in our DFT code (186 atoms): 1,913 s on 16 vCPUs (Intel Xeon)."]}